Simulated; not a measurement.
{"title": "Selective deposition: MoCl₅ [molybdenum pentachloride] on a layer of the inhibitor SiMe₂(NMe₂)₂ [bis(dimethylamino)dimethylsilane] on Cu₂O(100) with 5.6 bridging OH per nm² (a model of copper's native oxide)", "layer": {"each_molecule_binds_by": "SiMe₂(NMe₂)₂ + H* → SiC₄H₁₂N* + C₂H₇N", "molecules_in_the_full_cell": 2, "molecules_per_nm2": 1.4, "note": "The layer is taken as given here, whether or not it would form and last at a process's temperature."}, "notation": "A star marks what is bound to the surface, and an inhibitor's group is written as its formula in square brackets.", "series": [{"series": "Selective deposition: MoCl₅ [molybdenum pentachloride] on a layer of SiMe₂(NMe₂)₂ [bis(dimethylamino)dimethylsilane] on each surface", "what_changes": "the surface"}, {"series": "Selective deposition: each precursor on a layer of SiMe₂(NMe₂)₂ [bis(dimethylamino)dimethylsilane] on Cu₂O(100) with 5.6 bridging OH per nm² (a model of copper's native oxide)", "what_changes": "the precursor"}, {"series": "Selective deposition: MoCl₅ [molybdenum pentachloride] on a layer of each inhibitor on Cu₂O(100) with 5.6 bridging OH per nm² (a model of copper's native oxide)", "what_changes": "the inhibitor"}], "method": {"slab": "The slab was cut from the bulk crystal, with 4 planes of Cu, and an H on each outer O of both sides, so that every Cu is Cu(I) with two bonds. The whole slab was relaxed, and its lower half then held. Three anneals of 1.5 ps from 550 K in r²SCAN+rVV10 found no lower form. Learned potentials proposed the layer's packing. For this record DFT relaxed all but the 56 held atoms of the slab's 154 (Cu₆₄Si₂C₈H₃₈N₂O₄₀), in a periodic cell of 11.96 by 11.96 Å at 90° (1.43 nm²) that is 27.5 Å high. Those atoms and that height are the full layer's.", "dft": "Plane-wave PAW DFT, with a cutoff of 540 eV (around which the plane waves fade out), the Γ point alone, Gaussian smearing of 0.01 eV and a dipole correction. Each gas is one molecule in a box, at the same cutoff. Structures were converged on r²SCAN+rVV10's own forces, to 0.05 eV/Å, or at worst 0.1, unless a doubt says otherwise, by our optimiser, in which a learned potential only chooses the next point. Each energy is then a single point with a search for lower electronic states, magnetic ones included. The values in HSE06-D3(BJ), optB88-vdW and rev-vdW-DF2 are such single points on r²SCAN+rVV10's structures, and not those methods' own minima or saddles.", "search": "The structures were proposed by the potential PET-MAD (PET-MAD-S 1.6, learned from r²SCAN without spin), with D3(BJ) added. For binding, the whole precursor was dropped on the layer from up to 32 starts, and the lowest were briefly annealed with the layer. A reaction's own start counts as bound too, unless the potential's way in to it has a hump that would hinder it. A lower start behind such a hump is noted, or listed as a reaction if it binds by over 1.8 eV. Each search's energies count from the lowest, in DFT, of a few forms of the layer alone, among them any lower one that it had itself made. These reactions were searched, unless a note says otherwise: the sort that is fastest on the clean face and up to two others, at the roomiest places that the layer leaves, and the likeliest of a few sorts of attack on the inhibitor. For each, the precursor was lowered into the layer from up to 32 starts, held with its bonds half made, and annealed. The lowest structures were climbed to saddles, or scanned along those bonds. Where the top was low, the precursor was also drawn back out by stages, to look for a higher point on its way in. DFT then converged the best path's top and its products, but didn't follow the path between them. A saddle has a negative curvature in DFT along the reacting bonds, and may have soft unstable motions besides. Where none was reached, the top is a structure that springs held, without the springs' energy, which can lie above or below the true saddle. Where the way in has a top too, the values are for the one whose free energy at 500 K is estimated to be higher, and each rate takes whichever is higher by its own method and temperature. A second learned potential also annealed some of the best structures, and its structure is used where DFT found that clearly lower. A lower pose or path, or another reaction altogether, may exist.", "warnings": "The optimiser's points go through the program's interface for dynamics, which can warn of a trajectory's energy whenever the search jumps to an unrelated structure. A real change of electronic state at a given structure shows against its single point, and is then listed as a doubt.", "states": "All of these are r²SCAN+rVV10's, unless a key names another method. An atom's number is its place in the cell, and a bonded neighbour is any atom within about 1.3 times the sum of the covalent radii, which at a saddle can be a mere contact. Energies count from the surface before the step, with any arriving gas far away. Atoms' moments are Hirshfeld's. A slab's gap and edges are those of the whole thin slab at its k-points, surface states and underside included, so they aren't the material's own. The dipole is the whole cell's, and is positive where its positive end is on top. The room above a site is the mean distance to the inhibitors' nearest heavy atom from points 1.5, 3 and 4.5 Å above it, each counted up to 6 Å. Positions are those of the precursor and the atoms that hold it, with the vacuum along +z.", "rates": "Rates are by transition-state theory, from each named method's energies on r²SCAN+rVV10's structures, with a value for each temperature. The spread is the range of the methods' logarithms. rev-vdW-DF2 and optB88-vdW are close kin, so their agreement shows little. Gases are ideal, with their translation, rigid rotation, symmetry number and spin. Vibrations from the clean face are r²SCAN+rVV10's harmonic ones for the same sort of state without the inhibitor, so they leave out any entropy that crowding takes. Estimated vibrations come from a rule of ours, which turns a gas's rigid motions into soft vibrations and is fitted to calculated ones, so their prefactors are only typical ones. On 919 calculated states, most of them outside that fit, it misses the free energy's thermal part by 12% on average (about 13-fold in a rate at 280 °C), and by far more with bulky ligands, so it's shifted to match a like calculated state where there is one. Every site is taken to cover 0.2 nm², to match the calculated one, to ignore its neighbours and to trap each molecule that strikes it while it's empty. Desorption follows from that by detailed balance. “At once” marks a constant over kT/h, about 10¹³ s⁻¹, where this theory fails and no spread is given. A reaction's rate is how fast an unreacted site is converted for good, if that were its only reaction. A product can fall back until its by-product leaves, or until a further step uses it up, which is assumed to take a second. Only the time that a site spends unreacted is counted, so a rate can exceed that step's. The rate includes the wait for a molecule, so it can't exceed the collisions, and methods that all reach that limit may still differ on the barrier. Tunnelling, other conformers and a weakly bound molecule's free gliding are left out, so the spread isn't the whole error. These are single steps on an ideal face, and not rates of growth."}, "known_errors": ["This method's transition states missed our check against measurements: r²SCAN+rVV10 put 18 of 19, mostly of small molecules on silicon and metals, lower against the gas than experiments do, and was off by 0.38 eV on average (76% of their mean size, or 3.7 decades in a rate at 250 °C), and rev-vdW-DF2 by 0.30 eV (59%). A second check judged r²SCAN+rVV10's mean errors by pass marks that we fixed beforehand. Its measurements are mostly of small molecules, and its desorptions mostly of weakly bound ones, near 200 K. The 55 free-energy barriers to desorption from metals were 22% off, mostly too high, which passes, but is no better than guessing one value for all (rev-vdW-DF2 was 30% off, mostly too low, and misses). Without Au and Ag r²SCAN+rVV10's error is 32%, which would miss. The 31 on bare oxides and graphite were 18% off, which passes (rev-vdW-DF2 was 29% off, and misses). The 20 prefactors of desorption were 1.5 decades off, mostly too high, which only just passes, but is no better than guessing one value for all. The 16 free-energy barriers to a first reaction on metals were 26% off, mostly too low, which misses (rev-vdW-DF2 was 26% off, mostly too low, and misses). The 14 free-energy barriers to a layer's decomposition on metals were 51% off, mostly too high, which misses, and is no better than guessing one value for all (rev-vdW-DF2 was 50% off, and misses). The worst was four times too high, in a perfect layer that left its fragments no free site, and 3 more layers gave no value. The 10 chances that a precursor reacts at a collision were 4.2 decades off, too high in 8, which misses, and is no better than guessing one value for all (rev-vdW-DF2 was 4.0 decades off, too high in 8, and misses). About half of those references are our estimates from the dose that saturates a face, whereas the calculation is for its best site. The 12 chances that H₂ or CH₄ reacts at a collision with a metal were 1.6 decades off, too high in 12, which passes (rev-vdW-DF2 was 1.0 decades off, too high in 10, and passes). The 43 full layers' densities were 27% off, which misses. On metals the outcome was right for 42 of 43 molecules that react on heating, and 18 of 27 that leave whole, which misses. Another 5 of its slowest cases hadn't ended. No rate was checked for a precursor of Mo, Ru or Hf, on a native oxide, or for any precursor on a layer.", "The layer is one packing in a small periodic cell, on an ideal slab, and a missing molecule repeats in every cell. A real layer has a range of gaps, and boundaries and dirt, and can spread aside to make room. A co-reactant can also change it, as by hydrolysing a silane's remaining ligands. So these numbers don't say whether a real film grows. No barrier in a layer has been checked against a measurement.", "Forty cases on layers were searched again, from another seed and with twice the effort. In r²SCAN+rVV10, 76 bound states moved by 0.06 eV on average (5% of the binding), and three were lower by 0.2 to 0.9 eV. 126 reactions' tops moved by 0.15 eV (13% of their mean distance from the gas's level): 12 were lower by 0.2 to 1.3 eV, and 14 higher by 0.2 to 1.0. So the fastest rate at 250 °C moved over a hundredfold on 17 of 75 faces. Both searches share their potentials and their rules for sites, and can miss the same path.", "Outside the rates, energies are electronic ones, extrapolated to no smearing, with no zero-point, thermal or entropy terms and no spin–orbit coupling. They hold for this slab and coverage, and the slab's size wasn't varied for this case.", "These are calculated steps on ideal slabs, and no forecast of whether or where a film grows, even where the methods agree. A rule that we built on such steps called 22 of 50 published cases of selective deposition rightly (44%), where always saying “no selectivity” gets 25."], "doubts": ["A real native oxide is disordered, can have Cu(II) at its top, and has the metal beneath it. This slab has none of those, and no Cu that lacks a bond."], "on_the_full_layer": {"doubts": ["Some of these results are doubtful; see the notes after them."], "the_layer_alone": {"room_above_the_roomiest_site_Å": 3.9, "gap_eV": {"r²SCAN+rVV10": 1.16, "HSE06-D3(BJ)": 2.4}, "band_edges_from_the_vacuum_eV": {"r²SCAN+rVV10": {"highest_filled": -3.71, "lowest_empty": -2.55}, "HSE06-D3(BJ)": {"highest_filled": -4.47, "lowest_empty": -2.07}}, "dipole_e_Å": 0.36}, "binding": {"value": {"quantity": "adsorption energy of the whole precursor, which is negative where it binds", "eV": {"r²SCAN+rVV10": -2.51, "HSE06-D3(BJ)": -2.14, "optB88-vdW": -1.8, "rev-vdW-DF2": -1.51}, "agreement": "The slab's 4 methods with dispersion agree on the sign, and span 1.00 eV, or 40% of r²SCAN+rVV10's value."}, "held_by": "bonding of its Mo to the face's O, bonding of its Cl to the face's Cu and hydrogen bonding of its Cl to the face's H", "shortest_distances_Å": {"its Cl to the face's H": 2.27, "its Cl to the face's Cu": 2.64, "its Mo to the face's O": 2.17}, "height_of_its_Mo_above_the_undisturbed_layer's_highest_heavy_atom_Å": -1.3, "bader_charge_of_the_bound_molecule_e": -1.11, "notes": ["HSE06-D3(BJ)'s values are less sure, since the program warned of the bound precursor (gap may close)."]}, "reactions": [{"sort": "exchange of its Cl with the face's O–H", "equation": "O–H* + MoCl₅ → O–MoCl₄* + HCl"}, {"sort": "an attack across the Si–O bond that anchors the inhibitor", "equation": "O–[C₄H₁₂NSi]* + MoCl₅ → O–MoCl₄* + [C₄H₁₂NSi]Cl"}], "not_searched": ["The clean face's reaction MoCl₅ → MoCl₄* + Cl* wasn't searched here."], "rates": {"celsius": [250, 400, 550], "gas_pressure_Pa": 10, "log10_collisions_with_a_site_per_second": [4.1, 4.1, 4.0], "the_whole_molecule": {"vibrations": "estimated", "entropy_of_adsorption_J_per_mol_K_at_400_C_and_1_bar": -173, "desorption": {"log10_prefactor_per_second_at_400_C": 16.9, "arrhenius_activation_energy_eV_at_400_C": {"r²SCAN+rVV10": 2.49, "rev-vdW-DF2": 1.49, "optB88-vdW": 1.78, "HSE06-D3(BJ)": 2.13}, "log10_rate_constant_per_second": {"r²SCAN+rVV10": [-7.1, -1.8, 1.6], "rev-vdW-DF2": [2.5, 5.7, 7.8], "optB88-vdW": [-0.3, 3.6, 6.0], "HSE06-D3(BJ)": [-3.6, 1.0, 3.9], "spread": [9.6, 7.5, 6.2]}}, "log10_share_of_sites_taken_if_it_did_not_react": {"r²SCAN+rVV10": [0.0, 0.0, 0.0], "rev-vdW-DF2": [0.0, -1.7, -3.7], "optB88-vdW": [0.0, -0.1, -1.9], "HSE06-D3(BJ)": [0.0, 0.0, -0.2], "spread": [0.0, 1.7, 3.7]}}, "reactions": [{"equation": "O–H* + MoCl₅ → O–MoCl₄* + HCl"}, {"equation": "O–[C₄H₁₂NSi]* + MoCl₅ → O–MoCl₄* + [C₄H₁₂NSi]Cl, where the inhibitor's group is in square brackets", "vibrations": "estimated", "over_its_transition_state_from_the_bound_molecule": {"log10_prefactor_per_second_at_400_C": 13.5, "log10_rate_constant_per_second": {"r²SCAN+rVV10": [-6.4, -1.9, 0.9], "rev-vdW-DF2": [-5.3, -1.1, 1.6], "optB88-vdW": [-6.2, -1.8, 1.0], "HSE06-D3(BJ)": [-9.3, -4.2, -1.0], "spread": [4.0, 3.1, 2.6]}}, "log10_rate_per_site_per_second_if_it_were_the_only_reaction": {"r²SCAN+rVV10": [-6.4, -1.9, 0.9], "rev-vdW-DF2": [-5.3, -2.8, -2.2], "optB88-vdW": [-6.2, -1.9, -0.9], "HSE06-D3(BJ)": [-9.3, -4.2, -1.2], "spread": [4.0, 2.3, 3.1]}}]}, "notes_on_the_results": {"doubts": ["D3's coefficients for Mo switch near these structures, by a step of about 0.08 eV for each such atom, so HSE06-D3(BJ)'s values are less sure."]}}, "on_the_layer_with_one_molecule_missing": {"doubts": ["Some of these results are doubtful; see the notes after them."], "the_layer_alone": {"room_above_the_roomiest_site_Å": 6.0, "gap_eV": {"r²SCAN+rVV10": 1.15, "HSE06-D3(BJ)": 2.4}, "band_edges_from_the_vacuum_eV": {"r²SCAN+rVV10": {"highest_filled": -3.91, "lowest_empty": -2.76}, "HSE06-D3(BJ)": {"highest_filled": -4.67, "lowest_empty": -2.27}}, "dipole_e_Å": 0.2}, "binding": {"value": {"quantity": "adsorption energy of the whole precursor, which is negative where it binds", "eV": {"r²SCAN+rVV10": -2.98, "HSE06-D3(BJ)": -2.88, "optB88-vdW": -2.48, "rev-vdW-DF2": -2.18}, "agreement": "The slab's 4 methods with dispersion agree on the sign, and span 0.80 eV, or 27% of r²SCAN+rVV10's value."}, "held_by": "bonding of its Mo to the face's O and hydrogen bonding of its Cl to the face's H", "shortest_distances_Å": {"its Cl to the face's H": 2.27, "its Mo to the face's O": 2.18}, "height_of_its_Mo_above_the_undisturbed_layer's_highest_heavy_atom_Å": -1.1, "bader_charge_of_the_bound_molecule_e": -0.98, "notes": ["HSE06-D3(BJ)'s values are less sure, since the program warned of the bound precursor (gap may close)."]}, "reactions": [{"sort": "exchange of its Cl with the face's O–H", "equation": "O–H* + MoCl₅ → O–MoCl₄* + HCl"}, {"sort": "an attack across the Si–O bond that anchors the inhibitor", "equation": "O–[C₄H₁₂NSi]* + MoCl₅ → O–MoCl₄* + [C₄H₁₂NSi]Cl"}], "not_searched": ["The clean face's reaction MoCl₅ → MoCl₄* + Cl* wasn't searched here."], "rates": {"celsius": [250, 400, 550], "gas_pressure_Pa": 10, "log10_collisions_with_a_site_per_second": [4.1, 4.1, 4.0], "the_whole_molecule": {"vibrations": "estimated", "entropy_of_adsorption_J_per_mol_K_at_400_C_and_1_bar": -173, "desorption": {"log10_prefactor_per_second_at_400_C": 16.9, "arrhenius_activation_energy_eV_at_400_C": {"r²SCAN+rVV10": 2.96, "rev-vdW-DF2": 2.17, "optB88-vdW": 2.47, "HSE06-D3(BJ)": 2.86}, "log10_rate_constant_per_second": {"r²SCAN+rVV10": [-11.6, -5.3, -1.2], "rev-vdW-DF2": [-4.0, 0.7, 3.6], "optB88-vdW": [-6.9, -1.6, 1.8], "HSE06-D3(BJ)": [-10.7, -4.5, -0.6], "spread": [7.6, 6.0, 4.8]}}, "log10_share_of_sites_taken_if_it_did_not_react": {"r²SCAN+rVV10": [0.0, 0.0, 0.0], "rev-vdW-DF2": [0.0, 0.0, -0.1], "optB88-vdW": [0.0, 0.0, 0.0], "HSE06-D3(BJ)": [0.0, 0.0, 0.0], "spread": [0.0, 0.0, 0.1]}}, "reactions": [{"equation": "O–H* + MoCl₅ → O–MoCl₄* + HCl"}, {"equation": "O–[C₄H₁₂NSi]* + MoCl₅ → O–MoCl₄* + [C₄H₁₂NSi]Cl, where the inhibitor's group is in square brackets", "vibrations": "estimated", "over_its_transition_state_from_the_bound_molecule": {"log10_prefactor_per_second_at_400_C": 13.5, "log10_rate_constant_per_second": {"r²SCAN+rVV10": [-12.3, -6.6, -2.9], "rev-vdW-DF2": [-13.1, -7.1, -3.4], "optB88-vdW": [-14.4, -8.2, -4.2], "HSE06-D3(BJ)": [-17.3, -10.5, -6.1], "spread": [5.0, 3.9, 3.2]}}, "log10_rate_per_site_per_second_if_it_were_the_only_reaction": {"r²SCAN+rVV10": [-12.3, -6.6, -2.9], "rev-vdW-DF2": [-13.1, -7.1, -3.5], "optB88-vdW": [-14.4, -8.2, -4.2], "HSE06-D3(BJ)": [-17.3, -10.5, -6.1], "spread": [5.0, 3.9, 3.2]}}]}, "notes_on_the_results": {"doubts": ["D3's coefficients for Mo switch near these structures, by a step of about 0.13 eV for each such atom, so HSE06-D3(BJ)'s values are less sure."]}}, "run_times": ["annealing of the layer with the learned potential PET-MAD and D3(BJ), 2 runs (137 to 154 atoms): 252 to 463 s each on 16 vCPUs (AMD EPYC).", "search for the precursor's poses on the layer with the learned potential PET-MAD and D3(BJ), 2 runs (143 to 160 atoms): 363 to 795 s each on 16 vCPUs (AMD EPYC, Intel Xeon).", "search for the precursor's reaction in the layer with the learned potential PET-MAD and D3(BJ), 4 runs (143 to 160 atoms): 2,069 to 2,353 s each on 16 vCPUs (AMD EPYC, Intel Xeon).", "r²SCAN+rVV10 relaxation of a molecule in the DFT code, with the learned potential PET-MAD choosing the steps, 4 runs (2 to 19 atoms): 15 to 104 s each on 8 vCPUs (AMD EPYC).", "r²SCAN+rVV10 single point of a molecule in the DFT code, with a search for lower electronic states, 4 runs (2 to 19 atoms): 16 to 59 s each on 8 vCPUs (AMD EPYC).", "r²SCAN+rVV10 relaxation, with the learned potential PET-MAD choosing the steps, 19 runs (124 to 160 atoms): 28 to 5,245 s each on 16 vCPUs (AMD EPYC, Intel Xeon).", "anneals by molecular dynamics, and relaxations with a learned potential, and not DFT, 6 runs (143 to 160 atoms): 71 to 204 s each on one shared H100.", "r²SCAN+rVV10 single point, with a search for lower electronic states, 16 runs (124 to 160 atoms): 125 to 908 s each on 16 vCPUs (AMD EPYC, Intel Xeon).", "r²SCAN+rVV10 search for a saddle in the DFT code, with the learned potential PET-MAD choosing the steps, 6 runs (143 to 160 atoms): 345 to 4,512 s each on 16 vCPUs (AMD EPYC, Intel Xeon).", "rev-vdW-DF2 single point, with a search for lower electronic states, 2 runs (137 to 154 atoms): 91 to 156 s each on 16 vCPUs (AMD EPYC, Intel Xeon).", "optB88-vdW single point, with a search for lower electronic states, 2 runs (137 to 154 atoms): 71 to 82 s each on 16 vCPUs (AMD EPYC).", "HSE06-D3(BJ) single point, with a search for lower electronic states, 2 runs (137 to 154 atoms): 27 s each on one H100.", "rev-vdW-DF2 single point of a molecule in the DFT code, with a search for lower electronic states, 4 runs (2 to 19 atoms): 15 to 79 s each on 8 vCPUs (AMD EPYC, Intel Xeon).", "optB88-vdW single point of a molecule in the DFT code, with a search for lower electronic states, 4 runs (2 to 19 atoms): 11 to 81 s each on 8 vCPUs (AMD EPYC, Intel Xeon).", "HSE06-D3(BJ) single point of a molecule in the DFT code, with a search for lower electronic states (6 atoms): 16 s on one H200.", "HSE06-D3(BJ) single point of a molecule in the DFT code, with a search for lower electronic states (2 atoms): 14 s on 8 vCPUs (AMD EPYC).", "HSE06-D3(BJ) single point of a molecule in the DFT code, with a search for lower electronic states (19 atoms): 17 s on one H100.", "rev-vdW-DF2 single points on 7 structures in the DFT code, with a search for lower electronic states, 2 runs (143 to 160 atoms): 1,465 to 4,036 s each on 16 vCPUs (Intel Xeon).", "optB88-vdW single points on 7 structures in the DFT code, with a search for lower electronic states, 2 runs (143 to 160 atoms): 1,273 to 6,353 s each on 16 vCPUs (AMD EPYC, Intel Xeon).", "HSE06-D3(BJ) single points on 7 structures in the DFT code, with a search for lower electronic states (160 atoms): 322 s on one H100.", "HSE06-D3(BJ) single point of a molecule in the DFT code, with a search for lower electronic states (19 atoms): 44 s on 16 vCPUs (Intel Xeon).", "HSE06-D3(BJ) single points on 7 structures in the DFT code, with a search for lower electronic states (143 atoms): 18,746 s on 16 vCPUs (Intel Xeon)."]}